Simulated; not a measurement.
{"material": "amorphous SiO₂/largely crystalline HfO₂ with an oxide layer of 75% Ga and 25% Sc", "family": "dipole layers between amorphous silica and largely crystalline hafnia", "design": {"dopant": "Sc", "codopant": "Ga", "share": 75}, "added_cations_1e14_per_cm2": {"Ga": 5.44, "Sc": 1.81}, "method": "Learned potentials made this structure. NEP89 quenched the two films, and PET-MAD relaxed them, and then, with every mass set to 25 u, melted the middle of the stack at 5000 K, held it at 3200 K for 4.5 ps, cooled it to 1400 K in 9 ps and then to 100 K, and relaxed it. r²SCAN at 500 eV (PAW, Γ point, dipole correction) then relaxed it for up to 12 steps, towards 0.12 eV/Å. Atoms tagged 0 stayed where the potentials put them, and those tagged 2 moved as one body. The undoped stacks' and crystalline oxides' values were calculated beforehand in the DFT code, with the same PAW files. A threshold shift is the vacuum step of a blank, which is the same stack with a layer of HfO₂, less this stack's.", "check_against_measurements": "This method missed its check: for six elements, differences between mean shifts were 0.32 V off, where 0.25 was allowed and predicting no change gives 0.44. That supports a large change's direction, and not its size. The other quantities are unchecked. No measured shift was compared for Ga. Measured with Sc alone, in other stacks: −0.05 V for a whole film of its oxide, with fixed charge taken out (Adachi et al., ECS Transactions 11(4), 157, 2007).", "limits": "There is no silicon channel, gate metal or fixed charge, and the layer was put at the interface by hand. The potentials have no explicit long-range electrostatics. PET-MAD's energies favour large dipoles more than r²SCAN's do, so it probably exaggerates differences between layers. The slab's free faces can set its gap. The melt's height is fixed by an assumed volume for each oxide, which the added thickness mostly repeats.", "note": "This is one small glass. Its step scatters from glass to glass by 0.6 to 1.2 V, depending on the layer, so only the mean of many is a prediction. A state's shares are as the DFT code divides it among the atoms, and another division would give other shares.", "zero_of_the_shifts": "The blank only adds HfO₂ to HfO₂, which should shift nothing, yet its vacuum step lies 0.26 ± 0.05 V from that of the stack with no layer, for an unknown cause. So the zero of these shifts is unsure by about that much, and those from the blank were mostly more negative than the measured ones.", "threshold_shift_of_all_cells_V": {"mean": 0.043, "standard_error": 0.068, "cells": 127, "mean_from_the_stack_with_no_layer": 0.308}, "r2SCAN": {"vacuum_step_hafnia_less_silica_eV": 0.148, "slab_gap_eV": 3.679, "highest_filled_state_shares": {"O": 0.95, "Si": 0.01, "Hf": 0.03, "Ga": 0.01, "Sc": 0.0}, "lowest_empty_state_shares": {"O": 0.67, "Si": 0.25, "Hf": 0.01, "Ga": 0.05, "Sc": 0.02}, "threshold_shift_V": -2.151, "largest_force_left_eV_per_angstrom": 0.102, "dopants": {"Ga": {"effective_coordination_number": 3.86, "oxygen_bond_angstrom": 1.847, "share_of_its_oxygens_on_Si": 0.45, "share_of_its_oxygens_on_Hf": 0.5}, "Sc": {"effective_coordination_number": 4.62, "oxygen_bond_angstrom": 2.103, "share_of_its_oxygens_on_Si": 0.2, "share_of_its_oxygens_on_Hf": 0.7}}, "Si_O_Si_bridges": 40, "oxygens_on_one_Si": 15, "O_O_bonds": 0}, "structure_from_the_learned_potentials": {"cell_angstrom": [10.5, 10.5, 29.0], "elements": "O O Si O Si Si Si O O O O Si O O O O O O O Si O Si O Si O Si Si O O Si O Si O O O O O Si O O Si O Si Si O O Si O O O O Si Si O O O Si O Si O O O O O O O O Si O Si Si O Hf O O Hf O Hf O O Hf O Hf O O O O O Hf Hf O O Hf O O O O Hf O O Hf O O O O O O O Hf Hf O O O O Hf O Hf O Hf Hf O O Hf Hf Hf O O Hf O O Hf O Hf O O O O Hf O Hf O O O O O O Ga O Ga O Sc O O Ga O O Sc Ga O O O Ga Ga O", "tags": "01110001101101101001010101101101101111000100010111111011000110001001110122111111122221211221121121211211112212212122222112221121222221112211212111111111111111111111", "positions_angstrom": [[1.367, 3.552, 9.056], [1.547, 5.167, 11.073], [7.958, 5.192, 10.424], [5.175, 0.726, 16.427], [2.68, 0.043, 7.261], [1.785, 3.06, 7.56], [7.221, 2.867, 5.945], [5.464, 7.742, 12.586], [9.167, 8.939, 11.02], [1.906, 1.447, 7.493], [8.092, 8.166, 13.173], [4.192, 7.328, 11.669], [5.672, 4.278, 8.648], [9.993, 6.731, 18.071], [2.878, 6.919, 12.512], [3.459, 10.0, 8.607], [3.318, 2.487, 15.494], [0.466, 3.497, 6.634], [2.461, 7.602, 8.586], [0.957, 1.538, 12.508], [6.526, 1.433, 5.543], [1.386, 10.235, 15.124], [8.234, 2.994, 7.297], [7.874, 10.034, 10.458], [9.153, 5.465, 6.567], [9.13, 7.591, 12.077], [8.717, 3.163, 12.355], [6.089, 9.77, 6.777], [9.074, 0.625, 10.252], [6.604, 8.866, 12.912], [8.081, 5.749, 8.885], [10.333, 10.097, 10.51], [1.878, 2.542, 11.611], [5.876, 3.805, 6.158], [0.08, 9.279, 15.106], [0.171, 7.189, 12.269], [4.528, 6.192, 10.538], [2.119, 3.744, 10.53], [10.291, 7.312, 7.88], [7.688, 7.738, 7.355], [4.943, 3.433, 7.468], [7.402, 2.204, 12.332], [8.811, 6.591, 7.688], [9.366, 3.856, 6.414], [3.839, 0.305, 6.113], [3.787, 8.593, 10.739], [5.399, 0.698, 6.51], [8.964, 4.039, 10.994], [8.285, 6.512, 11.286], [6.76, 9.788, 11.542], [1.299, 0.724, 16.481], [1.459, 6.116, 12.401], [4.723, 2.362, 16.256], [5.242, 8.067, 8.567], [6.493, 4.662, 10.899], [1.766, 6.334, 16.493], [3.756, 8.474, 9.139], [8.5, 3.417, 5.025], [6.584, 8.789, 7.945], [3.764, 3.767, 10.369], [1.25, 5.2, 13.665], [1.533, 9.385, 6.964], [3.312, 3.668, 7.258], [7.314, 9.8, 8.994], [6.273, 9.893, 14.059], [0.505, 9.265, 9.357], [5.182, 1.82, 7.7], [6.274, 7.212, 16.387], [6.977, 1.554, 18.258], [5.068, 4.715, 10.118], [1.046, 8.33, 8.143], [0.823, 0.19, 11.565], [8.386, 9.662, 22.441], [4.888, 0.598, 23.968], [2.162, 3.506, 18.015], [1.346, 5.411, 18.468], [1.344, 1.576, 20.066], [3.131, 2.691, 19.712], [8.424, 4.184, 20.297], [8.294, 4.2, 16.664], [1.335, 0.081, 18.631], [10.134, 5.53, 22.159], [1.382, 4.411, 22.445], [3.136, 0.274, 22.156], [3.135, 5.522, 22.15], [8.313, 6.876, 20.001], [10.136, 0.28, 22.148], [4.798, 9.402, 20.1], [10.205, 2.822, 19.906], [6.636, 6.998, 23.541], [1.384, 0.596, 23.969], [8.27, 4.07, 13.701], [6.648, 8.108, 19.77], [1.382, 3.038, 23.919], [3.15, 0.877, 18.559], [10.156, 9.294, 18.365], [4.881, 3.04, 23.923], [8.39, 5.357, 18.559], [3.134, 2.996, 21.963], [5.063, 6.925, 20.116], [8.474, 0.232, 18.778], [8.383, 5.85, 23.975], [0.378, 3.541, 15.778], [1.465, 4.159, 20.308], [10.122, 4.222, 18.44], [6.528, 4.506, 18.672], [10.135, 8.253, 21.962], [6.635, 8.251, 21.958], [6.673, 2.853, 19.858], [10.136, 7.0, 23.547], [4.886, 5.849, 23.964], [5.044, 1.626, 20.198], [10.136, 3.004, 21.961], [10.065, 1.537, 18.234], [3.136, 6.995, 23.538], [3.136, 8.248, 21.954], [10.137, 1.746, 23.543], [6.637, 0.279, 22.151], [6.636, 1.744, 23.546], [5.109, 0.466, 18.601], [8.384, 9.377, 20.312], [8.387, 0.597, 23.969], [1.385, 9.662, 22.44], [3.136, 1.745, 23.547], [10.118, 7.926, 19.855], [2.596, 8.777, 18.081], [8.385, 8.292, 23.914], [3.159, 7.872, 19.827], [4.885, 8.29, 23.912], [8.388, 3.038, 23.916], [4.885, 4.407, 22.444], [6.636, 5.526, 22.153], [8.386, 4.414, 22.446], [6.793, 6.861, 17.927], [6.667, 9.572, 18.29], [4.681, 4.085, 20.327], [1.388, 8.29, 23.913], [4.887, 9.661, 22.44], [4.688, 2.751, 17.84], [6.934, 10.357, 15.887], [1.388, 5.849, 23.97], [1.328, 6.822, 19.964], [6.63, 3.0, 21.965], [3.33, 6.079, 18.591], [10.051, 2.314, 12.688], [4.774, 7.764, 16.434], [0.614, 5.415, 15.329], [7.41, 8.336, 15.947], [4.972, 5.4, 19.059], [8.464, 1.679, 20.239], [9.242, 2.483, 16.48], [5.71, 3.117, 15.211], [2.649, 9.237, 15.19], [2.946, 7.916, 16.433], [7.947, 1.528, 15.166], [6.463, 6.003, 15.345], [9.493, 8.361, 16.422], [6.923, 2.562, 14.063], [1.405, 9.353, 20.306], [8.708, 10.364, 16.762], [9.54, 6.396, 15.284], [1.831, 2.587, 16.433], [8.089, 5.26, 15.164], [1.432, 0.88, 13.901]]}, "structure_after_r2SCAN": {"cell_angstrom": [10.5, 10.5, 29.0], "elements": "O O Si O Si Si Si O O O O Si O O O O O O O Si O Si O Si O Si Si O O Si O Si O O O O O Si O O Si O Si Si O O Si O O O O Si Si O O O Si O Si O O O O O O O O Si O Si Si O Hf O O Hf O Hf O O Hf O Hf O O O O O Hf Hf O O Hf O O O O Hf O O Hf O O O O O O O Hf Hf O O O O Hf O Hf O Hf Hf O O Hf Hf Hf O O Hf O O Hf O Hf O O O O Hf O Hf O O O O O O Ga O Ga O Sc O O Ga O O Sc Ga O O O Ga Ga O", "tags": "01110001101101101001010101101101101111000100010111111011000110001001110122111111122221211221121121211211112212212122222112221121222221112211212111111111111111111111", "positions_angstrom": [[1.367, 3.552, 9.056], [1.554, 5.208, 11.037], [7.982, 5.188, 10.431], [5.184, 0.802, 16.4], [2.68, 0.043, 7.261], [1.785, 3.06, 7.56], [7.221, 2.867, 5.945], [5.47, 7.783, 12.584], [9.176, 8.95, 11.012], [1.906, 1.447, 7.493], [8.091, 8.191, 13.151], [4.201, 7.355, 11.678], [5.672, 4.278, 8.648], [10.011, 6.779, 18.022], [2.881, 6.942, 12.501], [3.459, 10.0, 8.607], [3.334, 2.543, 15.46], [0.466, 3.497, 6.634], [2.461, 7.602, 8.586], [0.975, 1.552, 12.5], [6.526, 1.433, 5.543], [1.424, 10.258, 15.107], [8.234, 2.994, 7.297], [7.883, 10.041, 10.455], [9.153, 5.465, 6.567], [9.142, 7.603, 12.085], [8.728, 3.161, 12.344], [6.089, 9.77, 6.777], [9.077, 0.632, 10.223], [6.608, 8.908, 12.922], [8.081, 5.749, 8.885], [10.334, 10.112, 10.502], [1.878, 2.572, 11.596], [5.876, 3.805, 6.158], [0.11, 9.317, 15.069], [0.195, 7.23, 12.244], [4.559, 6.216, 10.548], [2.12, 3.774, 10.531], [10.291, 7.312, 7.88], [7.688, 7.738, 7.355], [4.943, 3.433, 7.468], [7.414, 2.21, 12.308], [8.811, 6.591, 7.688], [9.366, 3.856, 6.414], [3.839, 0.305, 6.113], [3.789, 8.607, 10.73], [5.399, 0.698, 6.51], [8.981, 4.019, 10.96], [8.332, 6.509, 11.277], [6.766, 9.808, 11.53], [1.318, 0.757, 16.444], [1.465, 6.139, 12.385], [4.738, 2.434, 16.235], [5.242, 8.067, 8.567], [6.51, 4.674, 10.89], [1.79, 6.36, 16.444], [3.756, 8.474, 9.139], [8.5, 3.417, 5.025], [6.584, 8.789, 7.945], [3.763, 3.802, 10.354], [1.24, 5.201, 13.623], [1.533, 9.385, 6.964], [3.312, 3.668, 7.258], [7.314, 9.8, 8.994], [6.282, 9.955, 14.048], [0.505, 9.265, 9.357], [5.182, 1.82, 7.7], [6.322, 7.258, 16.333], [6.978, 1.595, 18.222], [5.08, 4.734, 10.126], [1.046, 8.33, 8.143], [0.839, 0.215, 11.532], [8.394, 9.696, 22.399], [4.896, 0.632, 23.926], [2.15, 3.533, 17.987], [1.349, 5.45, 18.433], [1.352, 1.602, 20.046], [3.134, 2.727, 19.693], [8.435, 4.217, 20.247], [8.313, 4.23, 16.618], [1.35, 0.124, 18.614], [10.141, 5.564, 22.117], [1.389, 4.445, 22.403], [3.144, 0.308, 22.114], [3.142, 5.555, 22.108], [8.331, 6.914, 19.965], [10.144, 0.313, 22.106], [4.81, 9.43, 20.044], [10.218, 2.868, 19.87], [6.643, 7.031, 23.499], [1.391, 0.63, 23.927], [8.281, 4.098, 13.653], [6.666, 8.141, 19.72], [1.389, 3.072, 23.877], [3.157, 0.929, 18.508], [10.17, 9.334, 18.33], [4.888, 3.074, 23.881], [8.406, 5.405, 18.525], [3.141, 3.03, 21.921], [5.092, 6.951, 20.039], [8.485, 0.279, 18.752], [8.39, 5.884, 23.933], [0.397, 3.565, 15.742], [1.474, 4.194, 20.262], [10.126, 4.263, 18.399], [6.544, 4.562, 18.636], [10.142, 8.287, 21.92], [6.642, 8.285, 21.916], [6.676, 2.895, 19.816], [10.143, 7.034, 23.505], [4.892, 5.882, 23.922], [5.053, 1.662, 20.149], [10.144, 3.037, 21.919], [10.086, 1.569, 18.208], [3.143, 7.029, 23.496], [3.142, 8.281, 21.912], [10.144, 1.78, 23.501], [6.644, 0.312, 22.109], [6.643, 1.778, 23.504], [5.102, 0.496, 18.569], [8.39, 9.415, 20.264], [8.394, 0.63, 23.927], [1.392, 9.695, 22.398], [3.143, 1.778, 23.505], [10.133, 7.965, 19.821], [2.624, 8.802, 18.05], [8.392, 8.326, 23.872], [3.176, 7.894, 19.8], [4.892, 8.323, 23.87], [8.394, 3.072, 23.874], [4.892, 4.441, 22.402], [6.643, 5.56, 22.111], [8.393, 4.447, 22.404], [6.864, 6.912, 17.858], [6.681, 9.615, 18.219], [4.687, 4.119, 20.285], [1.395, 8.324, 23.871], [4.894, 9.695, 22.398], [4.687, 2.845, 17.806], [6.949, 10.403, 15.896], [1.395, 5.883, 23.928], [1.337, 6.854, 19.925], [6.638, 3.033, 21.923], [3.334, 6.112, 18.545], [10.057, 2.302, 12.676], [4.819, 7.802, 16.398], [0.636, 5.432, 15.304], [7.448, 8.391, 15.89], [4.967, 5.412, 19.002], [8.473, 1.716, 20.2], [9.263, 2.508, 16.469], [5.718, 3.192, 15.18], [2.68, 9.256, 15.175], [2.984, 7.93, 16.418], [7.94, 1.578, 15.148], [6.506, 6.065, 15.271], [9.525, 8.41, 16.41], [6.923, 2.597, 14.044], [1.42, 9.38, 20.259], [8.742, 10.422, 16.721], [9.57, 6.426, 15.235], [1.854, 2.614, 16.412], [8.118, 5.292, 15.131], [1.489, 0.888, 13.865]]}, "run_times": ["melt and quench of 2 cells with the learned potential PET-MAD, 64 runs (164 atoms): 2,055 to 5,384 s each on 4 vCPUs (AMD EPYC, Intel Xeon).", "r²SCAN relaxation, 128 runs (164 atoms): 103 to 858 s each on 16 vCPUs (AMD EPYC, Intel Xeon).", "HSE06 single point, 4 runs (164 atoms): 388 to 704 s each on 16 vCPUs (AMD EPYC, Intel Xeon)."]}